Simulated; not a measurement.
{"formula": "Ca3Pb", "space_group": "Pm-3m", "property": "plasma frequency and Fermi velocity", "method": {"name": "r²SCAN", "program": "The DFT code and BoltzTraP2 26.3.1", "known_error": "In our tests on 28 metals, its plasma frequencies missed the measured ones by 13% in the median and were mostly too high, most of all in the magnets Fe and FeSn, at 1.7 and 2.6 times the measured."}, "notes": ["BoltzTraP2 interpolated the bands from 7308 irreducible k-points. The sums over the Fermi surface are at 300 K, without spin–orbit coupling. The plasma frequency is Drude's, unscreened. All electrons are taken to have one mean free path λ, which isn't calculated. Correlations that make electrons heavier are left out."], "caution": "Some of these results are doubtful; see the notes after them.", "structure": {"cell": {"a": 5.04}, "sites": [["Ca", "3c", 0, 0.5, 0.5], ["Pb", "1a", 0, 0, 0]], "relaxed_in": "r²SCAN", "starting_structure": "a calculated one from the Materials Project"}, "values": {"plasma_frequency_eV": 0.49, "rms_fermi_velocity_1e5_m_per_s": 2.32, "resistivity_times_mean_free_path_1e-16_ohm_m2": 541}, "ground_state": {"method": "r²SCAN", "program": "dft", "energy_above_hull_meV_per_atom": 53, "magnetic_order": "none"}, "notes_on_the_results": {"notes": ["On their own k-mesh, these sums have 0.054 states per eV and atom at the Fermi level.", "In this method it has few carriers, whose number rests on a slight overlap of the bands, so these figures are only rough.", "The remaining notes are on the crystal's structure and ground state.", "Only estimates put some other structures of this formula higher, so one may still be lower. They rest partly on a stored DFT result in the DFT code's r²SCAN+rVV10, shifted by a fit to the scale of the DFT code's r²SCAN, and partly on a structure that a learned potential relaxed, and DFT didn't.", "The ground state's bands, in r²SCAN, touch or overlap only slightly, and that functional can close a real gap.", "Spin–orbit coupling takes the ground state's density of states at the Fermi level from 0.07 to 0.02 per eV per atom."]}, "run_times": {"this_property": ["r²SCAN single point with band energies, 10 runs (4 atoms, 256 k-points): from 6 s (bands at 35 k-points) to 28 s (bands at 320 k-points) on 4 vCPUs (AMD EPYC), summing to 2.7 min.", "r²SCAN single point with band energies, 4 runs (4 atoms, 256 k-points): from 9 s (bands at 1,012 k-points) to 27 s (bands at 3,654 k-points) on 16 vCPUs (AMD EPYC), summing to 75 s.", "BoltzTraP2, band interpolation and Boltzmann transport, 6 runs (4 atoms): from 2 s (5 bands, 35 irreducible k-points) to 78 s (6 bands, 2,660 irreducible k-points) on 4 vCPUs (AMD EPYC), summing to 99 s.", "BoltzTraP2, band interpolation and Boltzmann transport (4 atoms, 6 bands, 7,308 irreducible k-points): 10 min on 32 vCPUs (Intel Xeon).", "Together these used 6.1 vCPU-hours."]}}